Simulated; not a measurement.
{"formula": "MgCo5(P2O7)4", "space_group": "P-1", "property": "magnetic ground state among collinear orders", "method": {"name": "r²SCAN+U (U = 2.3 eV on Co)", "program": "dft", "known_error": "On oxides and halides with a U in our tests, it told rightly whether a magnet has a net moment or is an antiferromagnet in 158 of 184, missed measured ordered moments by 0.3 μB on average, and gave an order to 10 of 11 that really have none. Its competing phases and elements may have used any of our builds. Put on one zero, their energies agreed within 0.13 meV per atom in nine of ten, but about one magnetic run in fifty ended in another state."}, "notes": ["The moments are spins alone, and a site's is that within a sphere whose radius is about 0.4 of its atom's shortest bond.", "A label such as Co2 counts that element's sites, in the structure's order.", "In our tests on oxides, the gap in r²SCAN with a U missed measured ones by 0.5 eV on average, and was about as often too wide as too narrow."], "caution": "Some of these results are doubtful; see the notes after them.", "structure": {"cell": {"a": 7.479, "b": 7.859, "c": 9.741, "alpha": 75.47, "beta": 87.68, "gamma": 88.77}, "sites": [["Mg", "1a", 0, 0, 0], ["Co", "1f", 0.5, 0, 0.5], ["Co", "2i", 0.2274, 0.6758, 0.5688], ["Co", "2i", 0.3004, 0.5897, 0.1187], ["P", "2i", 0.1084, 0.3584, 0.8003], ["P", "2i", 0.1656, 0.3069, 0.5149], ["P", "2i", 0.3339, 0.8943, 0.235], ["P", "2i", 0.4476, 0.7714, 0.8185], ["O", "2i", 0.0106, 0.2727, 0.4236], ["O", "2i", 0.0634, 0.549, 0.1619], ["O", "2i", 0.0653, 0.2864, 0.6648], ["O", "2i", 0.1548, 0.2035, 0.9175], ["O", "2i", 0.1631, 0.9389, 0.1606], ["O", "2i", 0.2321, 0.4963, 0.4639], ["O", "2i", 0.2519, 0.4955, 0.7483], ["O", "2i", 0.2949, 0.7347, 0.93], ["O", "2i", 0.3084, 0.1718, 0.5223], ["O", "2i", 0.3216, 0.8693, 0.3965], ["O", "2i", 0.3809, 0.8081, 0.6665], ["O", "2i", 0.4035, 0.3642, 0.1508], ["O", "2i", 0.4276, 0.7322, 0.2005], ["O", "2i", 0.4755, 0.0459, 0.1723]], "relaxed_in": "r²SCAN+U (U = 2.3 eV on Co)", "starting_structure": "a calculated one from the Materials Project"}, "values": {"magnetic_order": "antiferromagnetic", "kind_of_order_is_decided_in_this_method": false, "net_moment_μB_per_formula_unit": 0.0, "site_moments_μB": {"Co2": [2.91, -2.91], "Co3": [2.89, -2.89], "Co1": [2.62, -2.62], "O1": [0.2, -0.2], "O2": [0.16, -0.16], "O6": [0.1, -0.1], "O7": [0.08, -0.08], "O8": [0.1, -0.1], "O10": [0.09, -0.09], "O13": [0.17, -0.17], "O11": [0.09, -0.09], "O12": [0.09, -0.09]}, "list_of_orders": [{"order": "spins opposed in none of the Co1–Co2 pairs at 3.22 Å, none of the Co3–Co3 pairs at 4.18 Å, none of the Co2–Co3 pairs at 4.59 Å and all at 4.85 Å", "energy_meV_per_magnetic_atom": -9.6}, {"order": "the ground state's order (spins opposed in none of the Co1–Co2 pairs at 3.22 Å, all of the Co3–Co3 pairs at 4.18 Å, none of the Co2–Co3 pairs at 4.59 Å and none at 4.85 Å)", "energy_meV_per_magnetic_atom": -9.3}, {"order": "spins opposed in none of the Co1–Co2 pairs at 3.22 Å, all of the Co3–Co3 pairs at 4.18 Å, none of the Co2–Co3 pairs at 4.59 Å and all at 4.85 Å", "energy_meV_per_magnetic_atom": -7.6}, {"order": "spins opposed in all of the Co1–Co2 pairs at 3.22 Å, all of the Co3–Co3 pairs at 4.18 Å, none of the Co2–Co3 pairs at 4.59 Å and all at 4.85 Å", "energy_meV_per_magnetic_atom": -6.6}, {"order": "parallel spins", "energy_meV_per_magnetic_atom": 0}]}, "ground_state": {"method": "r²SCAN+U", "program": "dft", "energy_above_hull_meV_per_atom": 80}, "notes_on_the_results": {"notes": ["By their coarse meshes of k-points, the list's energies can be several meV off.", "The crystal's relaxation began in space group P1 with 42 atoms in the primitive cell, and ended within 0.03 Å of the higher symmetry of space group P-1.", "Spins are parallel out to 3.22 Å, and opposed in all of the Co3–Co3 pairs at 4.14 Å and in none of the Co2–Co3 pairs at 4.61 Å.", "This is the lowest state found from 38 collinear starts. The list's distances and energies, per Co, are from rougher runs with fewer k-points, on the structure relaxed from parallel spins. With the two compared states relaxed and with the full k-points, this state lies 9.8 meV per Co below parallel spins. The order that is lowest in the list ends 0.1 meV per Co above this one. The list leaves out further states, from −6.9 up.", "The electrons with a U may settle in several states, and this is the lowest that a search found in this cell."]}}